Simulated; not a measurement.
{"formula": "TiVMo2O6", "space_group": "R3", "property": "orbital make-up of the electronic states", "method": {"name": "r²SCAN+U (U = 1.4 eV on Ti, 1 eV on V and 2.7 eV on Mo), with Löwdin's projections of the states", "program": "our DFT code", "known_error": "In our tests on eleven compounds of Cr to Ni, VASP's U, which acts on other orbitals than our DFT code's, gave the d states 1 to 9 points more of the valence edge, in one made the lowest empty state another band's, and moved the d states' centre up by up to 0.4 eV and the anion's p down by up to 0.6 in the five where those were compared, while another choice of orbitals often changes a share by 10 to 60% of itself."}, "notes": ["Our DFT code projects the states on free atoms' orbitals, made orthogonal by Löwdin's method, and our own script averages over energy, so counts and shares are approximate.", "A shell's centre is the mean energy of the middle 80% of its filled states, over all its element's atoms, and its marks are the means around their 10% and 90% points. Its count includes its share of the bonds, so a formally empty shell has one too.", "What a shell has below the lowest energy that is counted, as in the 2s bands of N, O and F, is left out, so its count can be short.", "Energies are from the valence-band top, and states are counted down to −12 eV. A shell may have gaps between its marks, so its centre is a mean and needn't be a level. Weight in a distant band can pull a mark far out, and the centre too.", "The U lowers the filled states of the shell that it acts on and raises the empty ones, so these figures depend on its size.", "The shares of the highest filled and the lowest empty state are means over any states that are degenerate with them. Those within 0.3 eV can differ, since a flatter band nearby can outweigh that state.", "The rest of the states lies in shells that aren't named, such as most elements' outer s, or in no orbital, as between the atoms. Most metals' empty p shells aren't projected on, so their neighbours' counts and shares take in part of that weight.", "The remaining notes are on the crystal's structure and ground state.", "In r²SCAN+U, our DFT code puts Mo₂O₃, of which our lists have no measured sample, 0.2 eV per Mo below a mixture of Mo and MoO₂, with the metal at its fitted energy. VASP, whose U acts on other orbitals, puts it 0.1 eV above. So the energy of a reaction in which trivalent Mo changes its valence is unsure by a few tenths of an eV per Mo, which can bear on the energy above the hull.", "The gap in r²SCAN+U may be too narrow, but a U on Mo or W can also open a gap in a crystal that is really a metal.", "r²SCAN+U can choose the wrong magnetic order, or give one to a crystal that really has none."], "caution": "The crystal's structure or ground state is in some doubt; see the notes after the results.", "structure": {"cell": {"a": 5.219, "c": 14.349}, "sites": [["Ti", "3a", 0, 0, 0], ["V", "3a", 0, 0, 0.4951], ["Mo", "3a", 0, 0, 0.3002], ["Mo", "3a", 0, 0, 0.8021], ["O", "9b", 0.0279, 0.3353, 0.0626], ["O", "9b", 0.0438, 0.6806, 0.5689]], "relaxed_in": "r²SCAN+U (U = 1.4 eV on Ti, 1 eV on V and 2.7 eV on Mo)", "starting_structure": "a calculated one from the Alexandria database"}, "values": {"filled_shells": {"Ti 3d": {"electrons_per_atom": 1.9, "centre_eV": -5.49, "lower_mark_eV": -7.0, "upper_mark_eV": -1.5}, "V 3d": {"electrons_per_atom": 3.4, "centre_eV": -1.31, "lower_mark_eV": -5.8, "upper_mark_eV": -0.1}, "Mo 4d": {"electrons_per_atom": 4.1, "centre_eV": -3.69, "lower_mark_eV": -7.1, "upper_mark_eV": -1.0}, "O 2p": {"electrons_per_atom": 5.0, "centre_eV": -5.12, "lower_mark_eV": -6.9, "upper_mark_eV": -3.0}}, "shares_within_0.3_eV_of_the_valence_band_top_percent": {"V 3d": 82, "O 2p": 11, "Mo 4d": 3, "Ti 3d": 3, "the rest": 1}, "shares_within_0.3_eV_of_the_conduction_band_bottom_percent": {"Ti 3d": 73, "O 2p": 11, "Mo 4d": 8, "V 3d": 6, "the rest": 3}, "shares_of_the_highest_filled_state_percent": {"V 3d": 84, "O 2p": 12, "Mo 4d": 1, "the rest": 3}, "shares_of_the_lowest_empty_state_percent": {"Ti 3d": 73, "Mo 4d": 12, "O 2p": 8, "V 3d": 5, "the rest": 2}, "other_spins_edge_below_the_valence_band_top_eV": 0.82, "other_spins_edge_above_the_conduction_band_bottom_eV": 0.21, "top_and_bottom_have_opposite_spins": false}, "ground_state": {"method": "r²SCAN+U", "program": "our DFT code", "energy_above_hull_meV_per_atom": 30, "magnetic_order": "ferrimagnetic"}, "notes_on_the_results": {"notes": ["The remaining notes are on the crystal's structure and ground state.", "The lowest calculated mixture of competing phases rests on the fitted energy of Mo, with which that metal's compounds are usually off by 0.1 eV for each of its atoms, and seldom by over 0.3. Alloys and other metal-rich compounds of Mo are left out in r²SCAN+U, and one of them might lower the mixture."]}, "run_times": {"this_property": ["Our DFT code, r²SCAN+U single point with density of states (10 atoms, 6×6×6 k-mesh, 13×13×13 k-mesh for the density of states, spin-polarised): 53 s on 16 vCPUs (AMD EPYC)."]}}